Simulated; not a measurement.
{"formula": "PbBeF4", "space_group": "I4_1/amd", "property": "refractive index and optical absorption", "method": {"name": "r²SCAN with spin–orbit coupling, by independent particles, with the shift that would give HSE06's gap without the coupling, and without excitons, local fields or phonons", "program": "dft", "known_error": "In our tests it missed 15 measured gaps of compounds of Tl, Pb or Bi by 0.4 eV on average, mostly too low, and eight refractive indices were 4% too high."}, "notes": ["Each transition is smeared by 0.1 eV, which limits how well an onset is placed.", "In our tests on five halides of Tl or Pb, HSE06's gap with the coupling was 0.4 to 1.0 eV narrower than the measured one.", "The remaining notes are on the crystal's structure and ground state.", "Without spin–orbit coupling, the gap in r²SCAN of a halide of Tl or Pb is typically about 10% too narrow.", "With spin–orbit coupling a gap in r²SCAN is usually too narrow, so it needn't be nearer the real one than the gap without."], "values": {"refractive_index_at_long_wavelengths": 1.61, "electronic_permittivity": 2.6, "refractive_index_at_589_nm": 1.63, "refractive_index_at_589_nm_by_polarisation": {"across c": 1.62, "along c": 1.65}, "birefringence_at_long_wavelengths": 0.032, "birefringence_at_589_nm": 0.033, "abbe_number": 43, "onset_of_direct_absorption_at_1_per_μm_eV": 6.54, "onset_above_band_gap_eV": 0.14, "onset_of_direct_absorption_at_10_per_μm_eV": 6.54, "direct_absorption_at_589_nm_per_μm": 0, "efficiency_of_an_ideal_solar_cell_0.5_μm_thick_by_direct_absorption_percent": 0.0}, "measured": ["Measured on BePbF4 (phase not stated): refractive index 1.612 (at 589 nm, least principal value).", "Measured on BePbF4 (phase not stated): refractive index 1.62 (at 589 nm, greatest principal value)."], "structure": {"origin_choice": 2, "cell": {"a": 7.329, "c": 6.426}, "sites": [["Pb", "4a", 0, 0.75, 0.125], ["Be", "4b", 0, 0.25, 0.375], ["F", "16h", 0, 0.0816, 0.2263]], "relaxed_in": "r²SCAN", "starting_structure": "a calculated one from the Open Quantum Materials Database"}, "ground_state": {"method": "r²SCAN", "program": "dft", "energy_above_hull_meV_per_atom": 33, "magnetic_order": "none"}, "notes_on_the_results": {"notes": ["Every transition is moved up by 0.93 eV, which without the coupling would make the least direct gap 7.25 eV, as in HSE06. The coupling narrows r²SCAN's least direct gap by 0.71 eV, to 5.61 eV, which the shift makes 6.54 eV. It narrows r²SCAN's band gap by 0.66 eV, and the same change turns the 7.06 eV in HSE06 into 6.40 eV.", "Up to 14 eV, the mean ε₂, smoothed by 0.1 eV, has 5 peaks, of which the lowest in energy and the most prominent are 3.9 at 6.8 eV, 4.0 at 8.4 eV, 3.4 at 10.1 eV and 1.2 at 12.7 eV.", "Without the coupling, by the same functional and shift, absorption would reach 1 per μm at 7.25 eV, which is 0.19 eV above its band gap of 7.06 eV; the index at 589 nm would be 1.61; the Abbe number would be 49.5; a film's efficiency would be 0.0%.", "The remaining notes are on the crystal's structure and ground state.", "The crystal lies 33 meV per atom above another structure of this formula, one built by analogy with a form of SrBeF₄, in space group P2_1/c."]}, "run_times": {"this_property": ["r²SCAN single point, 2 runs (12 atoms): 8 s (4×4×4 k-mesh) and 10 s (6×6×6 k-mesh) on 4 vCPUs (Intel Xeon).", "HSE06 single point with band energies (12 atoms, 3×3×3 k-mesh, bands at 7 k-points): 9 s on 16 vCPUs (Intel Xeon).", "r²SCAN+SOC single point with band energies (12 atoms, 4×4×4 k-mesh, with a search for the band edges over many further k-points): 10 s on 16 vCPUs (Intel Xeon).", "r²SCAN+SOC single point with independent-particle optics (12 atoms, 5×5×5 k-mesh, 25×25×25 k-mesh for the optics, 168 bands): 16 min on 16 vCPUs (Intel Xeon).", "r²SCAN single point with independent-particle optics (12 atoms, 5×5×5 k-mesh, 25×25×25 k-mesh for the optics, 84 bands): 80 s on 16 vCPUs (Intel Xeon).", "r²SCAN single point with independent-particle optics (12 atoms, 5×5×5 k-mesh, 84 bands, k·p interpolation between the k-points): 33 s on 4 vCPUs (Intel Xeon).", "Together these used 4.6 vCPU-hours."]}}